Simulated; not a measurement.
{"formula": "GeAs4S8", "space_group": "F-43m", "property": "phonon spectrum", "method": {"name": "harmonic phonons by finite displacements in r²SCAN+rVV10", "program": "Our DFT code for the forces and phonopy 4.13 for the interpolation, with our own scripts for the force constants and sums", "known_error": "In our tests of r²SCAN, 11 of 136 crystals with a measured structure had an imaginary mode, and in 7 crystals whose lowest mode was at 20i to 73i cm⁻¹, VASP's lay within 9 cm⁻¹ of it."}, "notes": ["The force constants are from frozen waves at 3 distinct wavevectors, on a superlattice that is at least 14 Å across.", "The LO–TO splitting is from Born charges and ε∞ found by perturbation theory in our DFT code with r²SCAN.", "The optical frequencies at Γ are without the shift of the longitudinal modes.", "The zone's boundary is listed only where a wave doubles the cell.", "The dispersion's lines are in the reciprocal axes of the conventional cell, and run from Γ up to the wave that doubles the primitive cell. A point with * is interpolated, which is least sure for the lowest branches, and can make a real mode imaginary. At ζ = 0 the longitudinal modes have their shift for that direction. A mode with * that lies below the lowest calculated one may be the interpolation's own error.", "A negative frequency is an imaginary one."], "caution": "Some of these results are doubtful; see the notes after them.", "structure": {"cell": {"a": 10.504}, "sites": [["Ge", "4a", 0, 0, 0], ["As", "16e", 0.3854, 0.3854, 0.3854], ["S", "16e", 0.1218, 0.1218, 0.1218], ["S", "16e", 0.6163, 0.6163, 0.6163]], "relaxed_in": "r²SCAN+rVV10", "starting_structure": "a calculated one from the Open Quantum Materials Database"}, "values": {"has_imaginary_modes": true, "most_imaginary_frequency_cm-1": -21, "most_imaginary_at": "X", "highest_frequency_cm-1": 395, "optical_frequencies_at_gamma_cm-1": [51, 51, 51, 79, 79, 97, 97, 97, 113, 113, 113, 156, 156, 156, 168, 168, 200, 200, 200, 217, 217, 217, 224, 236, 236, 260, 260, 260, 312, 317, 317, 317, 371, 371, 371, 375], "highest_longitudinal_frequency_at_gamma_cm-1": 395, "frequencies_at_zone_boundary_cm-1": {"X": [-21, 46, 46, 56, 56, 64, 82, 94, 113, 113, 116, 125, 125, 150, 151, 159, 159, 165, 172, 180, 180, 198, 210, 210, 220, 229, 229, 241, 249, 260, 260, 305, 306, 306, 314, 371, 371, 372, 387], "L": [-14, -14, 34, 48, 48, 84, 93, 98, 98, 110, 110, 110, 125, 125, 146, 146, 150, 159, 159, 195, 195, 200, 212, 212, 219, 228, 231, 231, 258, 258, 273, 303, 303, 315, 318, 375, 375, 376, 389]}, "dispersion_cm-1": {"(ζ, 0, 0)": {"ζ = 0": [0, 0, 0, 51, 51, 51, 79, 79, 97, 97, 113, 113, 113, 120, 156, 156, 165, 168, 168, 200, 200, 217, 217, 217, 220, 224, 236, 236, 260, 260, 277, 312, 317, 317, 320, 371, 371, 375, 395], "ζ = 1/2*": [27, 27, 37, 51, 57, 57, 73, 93, 102, 102, 116, 121, 121, 124, 151, 153, 153, 165, 175, 191, 191, 209, 212, 212, 221, 226, 231, 235, 262, 262, 265, 311, 312, 312, 314, 372, 372, 374, 395], "ζ = 1": [-21, 46, 46, 56, 56, 64, 82, 94, 113, 113, 116, 125, 125, 150, 151, 159, 159, 165, 172, 180, 180, 198, 210, 210, 220, 229, 229, 241, 249, 260, 260, 305, 306, 306, 314, 371, 371, 372, 387]}, "(ζ, ζ, 0)": {"ζ = 0": [0, 0, 0, 51, 51, 51, 79, 79, 97, 97, 113, 113, 113, 120, 156, 156, 165, 168, 168, 200, 200, 217, 217, 217, 220, 224, 236, 236, 260, 260, 277, 312, 317, 317, 320, 371, 371, 375, 395], "ζ = 1/2*": [-14, 29, 35, 44, 54, 70, 91, 101, 102, 106, 113, 115, 124, 135, 148, 149, 154, 160, 165, 189, 197, 201, 206, 211, 224, 227, 231, 231, 257, 259, 272, 303, 306, 315, 315, 372, 374, 374, 390], "ζ = 5/6*": [-22, 36, 52, 53, 54, 61, 91, 99, 106, 114, 118, 124, 127, 147, 149, 158, 160, 163, 167, 185, 186, 196, 205, 210, 223, 229, 230, 237, 250, 259, 264, 303, 305, 309, 314, 371, 372, 373, 387], "ζ = 1": [-21, 46, 46, 56, 56, 64, 82, 94, 113, 113, 116, 125, 125, 150, 151, 159, 159, 165, 172, 180, 180, 198, 210, 210, 220, 229, 229, 241, 249, 260, 260, 305, 306, 306, 314, 371, 371, 372, 387]}, "(ζ, ζ, ζ)": {"ζ = 0": [0, 0, 0, 51, 51, 51, 79, 79, 97, 97, 113, 113, 113, 120, 156, 156, 165, 168, 168, 200, 200, 217, 217, 217, 220, 224, 236, 236, 260, 260, 277, 312, 317, 317, 320, 371, 371, 375, 395], "ζ = 1/4*": [-19, -19, 46, 51, 51, 58, 93, 93, 98, 103, 103, 116, 116, 117, 155, 155, 158, 161, 161, 198, 198, 210, 215, 215, 218, 226, 232, 232, 260, 260, 276, 310, 310, 313, 320, 373, 373, 375, 392], "ζ = 1/2": [-14, -14, 34, 48, 48, 84, 93, 98, 98, 110, 110, 110, 125, 125, 146, 146, 150, 159, 159, 195, 195, 200, 212, 212, 219, 228, 231, 231, 258, 258, 273, 303, 303, 315, 318, 375, 375, 376, 389]}}, "density_of_states": {"bin_width_cm-1": 20, "percent_of_modes": [1, 3, 7, 2, 6, 9, 5, 9, 4, 6, 7, 10, 3, 4, 0, 10, 0, 0, 8, 3], "percent_imaginary": 2.3}, "mean_frequency_cm-1": null, "zero_point_energy_meV_per_atom": null, "vibrational_entropy_J_per_K_mol_atoms": null, "isochoric_heat_capacity_J_per_K_mol_atoms": null}, "ground_state": {"method": "r²SCAN+rVV10", "program": "our DFT code", "energy_above_hull_meV_per_atom": 78, "magnetic_order": "none"}, "notes_on_the_results": {"notes": ["There are imaginary modes at 2 of the 3 wavevectors that were calculated. The lowest calculated mode is 21i cm⁻¹ at X. It has 85% of its kinetic energy on As and 15% on S, and moves the atoms mostly across the wavevector. As moves furthest. So the crystal would probably distort at 0 K, unless zero-point motion prevents it. Heat can make such a structure stable, which harmonic phonons can't show.", "The sums over the modes don't count as values, since they need every mode to be real. With every imaginary mode, which is 2.3% of all, taken as a real one of the same size, the sums over the zone give a mean frequency of 189 cm⁻¹, a zero-point energy of 35.1 meV per atom, and at 298 K an entropy of 33.8 and a heat capacity of 22.9 J/(K·mol of atoms). The lowest gap in the spectrum runs from 241 to 249 cm⁻¹.", "The remaining notes are on the crystal's structure and ground state.", "At its size, the gap in r²SCAN+rVV10 is typically 20 to 40% too narrow, by our tests, and can be under half the real one."]}, "run_times": {"this_property": ["Our DFT code, r²SCAN+rVV10 single point (13 atoms, 128 k-points): 13 s on 4 vCPUs (AMD EPYC).", "Our DFT code, r²SCAN+rVV10 single point, 23 runs: from 10 s (13 atoms, 128 k-points) to 39 s (26 atoms, 64 k-points) on 16 vCPUs (AMD EPYC), summing to 9.4 min.", "Our DFT code, r²SCAN DFPT permittivity and Born charges with their ground state (13 atoms, 4×4×4 k-mesh, further k-points of its own for the field's response): 20 s on 16 vCPUs (AMD EPYC).", "phonopy, phonon spectrum and thermal properties from given force constants (13 atoms): 3 s on 4 vCPUs (AMD EPYC).", "phonopy, phonon density of states from given force constants (13 atoms): 2 s on 4 vCPUs (AMD EPYC).", "phonopy, phonon dispersion from given force constants (13 atoms): 2 s on 4 vCPUs (AMD EPYC).", "Together these used 2.6 vCPU-hours."]}}